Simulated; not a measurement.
{"formula": "K2UCl5", "space_group": "Pnma", "property": "refractive index and optical absorption", "method": {"name": "r²SCAN+U by independent particles, moved to HSE06's gap, without excitons, local fields, phonons or spin–orbit coupling", "program": "dft", "known_error": "We have no test on magnets, and in our tests on 54 other crystals with direct gaps over 1.2 eV, it missed the refractive index measured below the gap by 3% on average."}, "notes": ["Spin–orbit coupling, which is left out, splits a partly filled f shell, and may change the gap and this spectrum markedly.", "The onsets share the error of HSE06's gap. We have no test on such magnets, and in our tests on four magnetic dioxides of actinides HSE06 missed the measured gap by 0.3 eV on average.", "The remaining notes are on the crystal's structure and ground state.", "The ground state's moments on uranium are the spins alone, without the orbital moments that spin–orbit coupling brings. The real moments on uranium, and their order, may be quite different, or they may vanish.", "In our tests on UO₂, CeO₂ and CeF₃, the gap in r²SCAN+U was about 1 to 3 eV too narrow (against the measured gaps in Chen and Kaltsoyannis, J. Phys. Chem. C 126, 11426, 2022; Lukens et al., Chemical Science, 2023; and Itoh et al., Journal of Luminescence, 2009).", "With spin–orbit coupling a gap in r²SCAN+U is usually too narrow, so it needn't be nearer the real one than the gap without.", "r²SCAN+U can choose the wrong magnetic order, or give one to a crystal that really has none."], "caution": "The crystal's structure or ground state is in some doubt; see the notes after the results.", "structure": {"cell": {"a": 12.808, "b": 8.807, "c": 8.019}, "sites": [["K", "8d", 0.1724, 0.0044, 0.0452], ["U", "4c", 0.0049, 0.25, 0.5764], ["Cl", "4c", 0.0069, 0.25, 0.9292], ["Cl", "4c", 0.1804, 0.25, 0.3669], ["Cl", "4c", 0.2927, 0.25, 0.8286], ["Cl", "8d", 0.0827, 0.5434, 0.6631]], "relaxed_in": "r²SCAN+U (U = 1 eV on uranium)", "starting_structure": "a calculated one from the Materials Project"}, "values": {"refractive_index_at_long_wavelengths": 1.74, "electronic_permittivity": 3.02, "refractive_index_at_589_nm": 1.78, "refractive_index_at_589_nm_by_polarisation": {"along a": 1.76, "along b": 1.79, "along c": 1.77}, "birefringence_at_long_wavelengths": 0.02, "birefringence_at_589_nm": 0.029, "abbe_number": 24, "onset_of_direct_absorption_at_1_per_μm_eV": 3.24, "onset_above_band_gap_eV": 0.02, "onset_of_direct_absorption_at_10_per_μm_eV": 3.84, "direct_absorption_at_589_nm_per_μm": 0, "efficiency_of_an_ideal_solar_cell_0.5_μm_thick_by_direct_absorption_percent": 2.6}, "ground_state": {"method": "r²SCAN+U", "program": "dft", "energy_above_hull_meV_per_atom": 0, "magnetic_order": "ferromagnetic", "kind_of_order_is_decided_in_this_method": false}, "notes_on_the_results": {"notes": ["Every transition is moved up by 0.84 eV, which makes the least direct gap 3.23 eV, as in HSE06. That is also its band gap, to within 0.02 eV.", "The transition across r²SCAN+U's least direct gap, at Γ, is weak: its Kane energy 2|p|²/m is 0.05 eV, as a mean over polarisations (0.00 along a, 0.00 along b and 0.15 along c). That is summed over the 2 transitions within about 0.03 eV of the lowest. No transition at that point up to 3.0 eV higher has a mean Kane energy of 1 eV.", "Some polarisation reaches 1 per μm at 3.23 eV, and at 3.39 eV all of them do, a spread of 0.16 eV. By axis, it is first reached at 3.39 eV along a, 3.25 eV along b and 3.23 eV along c.", "Up to 10 eV, the mean ε₂, smoothed, has peaks of 0.76 at 3.9 eV and 0.33 at 6.0 eV.", "In a magnet one shift for all transitions is crude, and those within an ion's own shell, which colour many such crystals, are missing. With uranium, spin–orbit coupling could lower the edge by anything from almost nothing to about 1.2 eV, depending on which states form it. If p, d or f levels of uranium form a band edge, spin–orbit coupling mixes them, which can brighten a weak or forbidden transition, though not one that parity forbids, and can shrink the spread between polarisations. r²SCAN+U misplaces the f levels of uranium, so the transitions from or to them are unreliable.", "The remaining notes are on the crystal's structure and ground state.", "The magnetic order is undecided, since the lowest states are too close to rank with confidence.", "The ground state's band edges weren't searched for again with spin–orbit coupling, so its gap with that may be too wide."]}, "run_times": {"this_property": ["HSE06 single point with band energies, 2 runs (32 atoms, 8 k-points, bands at 5 k-points, spin-polarised): 12 to 15 min each on 32 vCPUs (AMD EPYC).", "PBEsol+U single point, 2 runs (32 atoms, 4 k-points, spin-polarised): 42 s to 2.7 min each on 4 vCPUs (AMD EPYC).", "PBEsol+U search for the lowest filling of the orbitals (32 atoms, 4 k-points, spin-polarised, light settings): 11 min on 4 vCPUs (AMD EPYC).", "r²SCAN+U single point with independent-particle optics, 2 runs (32 atoms, 48 k-points, spin-polarised): 3.4 min (1 k-point for the optics, 106 empty bands) and 46 min (208 empty bands) on 16 vCPUs (AMD EPYC).", "Together these used 29 vCPU-hours."]}}